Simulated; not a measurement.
{"formula": "Ba2YWO6", "space_group": "C2/m", "property": "surface energy and band edges", "of": {"face": "(1 1 -1)", "terminations": ["BaO2, with O at 0.19 Å beneath it as cut", "Y, with BaO2 at 1.22 Å beneath it as cut"]}, "method": {"name": "r²SCAN+U (U = 3 eV on W) on a slab", "program": "dft"}, "notes": ["The cut breaks 19.5 Ba–O (2.85 to 3.12 Å) and 9.8 Y–O (2.23 to 2.25 Å) bonds per nm², for the two new faces together.", "The slab's two sides differ, so its energy and stress are their means, and any pair of numbers is in the order of the terminations.", "With a U, the d or f electrons at a face may have several states, and no other was sought.", "The slab is bare and stoichiometric. A learned potential (PET-OMat) chose its cut.", "The values leave out spin–orbit coupling.", "The remaining notes are on the crystal's structure and ground state.", "The gap in r²SCAN+U may be too narrow, but a U on Mo or W can also open a gap in a crystal that is really a metal.", "The magnetic orders were compared without spin–orbit coupling, which is strong on W, and can change which is lowest.", "r²SCAN+U can choose the wrong magnetic order, or give one to a crystal that really has none.", "A U can give moments to a compound with one d electron that really has none, as it does the metal SrVO₃, and VO₂, whose ions really pair."], "caution": "Some of these results are doubtful; see the notes after them.", "values": {"mean_surface_energy_J_per_m2": null, "ionisation_energy_eV": null, "electron_affinity_eV": null}, "structure": {"cell": {"a": 8.467, "b": 8.5, "c": 5.923, "beta": 135.49}, "sites": [["Ba", "4g", 0, 0.2512, 0], ["Y", "2c", 0, 0, 0.5], ["W", "2d", 0, 0.5, 0.5], ["O", "4h", 0, 0.2623, 0.5], ["O", "4i", 0.2496, 0, 0.04], ["O", "4i", 0.2832, 0, 0.5416]], "relaxed_in": "r²SCAN+U (U = 3 eV on W)", "starting_structure": "a calculated one from the Alexandria database", "slab": {"atoms": 100, "thickness_A": 24.3, "surface_cell": {"a": 5.94, "b": 10.36, "gamma": 90.6}}}, "ground_state": {"method": "r²SCAN+U", "program": "dft", "energy_above_hull_meV_per_atom": 0, "magnetic_order": "antiferromagnetic"}, "notes_on_the_results": {"notes": ["Those differ slightly, which adds to the error of any difference between the runs, and can by itself fail a check.", "As cut, the slab has an electric field inside, from a polar cut or from charge that passes between its sides, and it wasn't relaxed. Another termination of this face needn't have one. Such a field tilts a slab's levels, and makes its energy depend on its thickness. So its figures are unreliable, and none is given as a value.", "The remaining notes are on the crystal's structure and ground state.", "The lowest calculated mixture of competing phases rests on the fitted energy of W, with which that metal's compounds are usually off by 0.1 eV for each of its atoms, and seldom by over 0.3. Alloys and other metal-rich compounds of W are left out in r²SCAN+U, and one of them might lower the mixture."], "on_the_method": {"known_error": "None applies, since it gives no value."}}, "run_times": {"this_property": ["The learned potential PET-OMat, first guess at the structure, which DFT may not use (20 atoms): 10 s on 4 vCPUs (AMD EPYC).", "The learned potential PET-OMat, screening and relaxations of candidate slabs, 4 runs: from 83 s (at most 96 atoms, 1 face) to 10 min (at most 200 atoms, 3 faces) on 16 vCPUs (AMD EPYC), summing to 18 min.", "r²SCAN+U single point, 14 runs (spin-polarised): from 7 s (20 atoms, 40 k-points) to 5.4 min (60 atoms, 15 k-points, cell with vacuum) on 16 vCPUs, summing to 27 min.", "r²SCAN+U single point (100 atoms, 60 k-points, spin-polarised, cell with vacuum): 48 min on 32 vCPUs (Intel Xeon).", "r²SCAN+U relaxation in a fixed cell, 10 runs (spin-polarised): from 38 s (20 atoms, 48 k-points, 5 steps) to 29 min (100 atoms, 12 k-points, cell with vacuum, 9 steps) on 16 vCPUs, summing to 53 min.", "r²SCAN+U single point with band energies, 3 runs (spin-polarised): from 13 s (20 atoms, 24 k-points, bands at 1 k-point) to 14 min (100 atoms, 15 k-points, bands at 22 k-points, cell with vacuum) on 16 vCPUs (Intel Xeon), summing to 21 min.", "HSE06 single point with band energies, 2 runs (20 atoms, 24 k-points, bands at 3 k-points, spin-polarised): 72 to 93 s each on 16 vCPUs (Intel Xeon).", "PBEsol+U single point, 2 runs (20 atoms, 8 k-points, spin-polarised): 11 to 12 s each on 4 vCPUs (AMD EPYC).", "PBEsol+U search for the lowest filling of the orbitals (20 atoms, 8 k-points, spin-polarised, light settings): 83 s on 4 vCPUs (AMD EPYC).", "HSE06 single point (40 atoms, 9 k-points, spin-polarised, cell with vacuum): 2.0 h on 16 vCPUs (Intel Xeon).", "r²SCAN+U single point, with its SCF unconverged, 2 runs (100 atoms, 8 k-points, spin-polarised, cell with vacuum): 68 to 77 min each on 16 vCPUs (Intel Xeon).", "r²SCAN+U single point, out of memory (100 atoms, 8 k-points, spin-polarised, cell with vacuum): 10 s on 32 vCPUs (Intel Xeon).", "r²SCAN+U single point (100 atoms, 8 k-points, spin-polarised, cell with vacuum): 57 min on 16 vCPUs (Intel Xeon).", "Together these used 144 vCPU-hours.", "These runs were for 5 cuts of its faces together."]}}